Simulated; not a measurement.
{"formula": "AgRhIrO6", "space_group": "P-31c", "property": "relaxed structure and formation energy", "method": {"name": "r²SCAN", "program": "Our DFT code, and our DFT code for spin–orbit coupling, in r²SCAN's locally collinear form", "known_error": "On oxides and halides in our tests, it missed measured formation enthalpies by 0.07 eV per atom and volumes by 1% on average. Its competing phases and elements may have used any of our builds. Put on one zero, their energies agreed within 0.13 meV per atom in nine of ten, but about one magnetic run in fifty ended in another state."}, "notes": ["A learned potential took the relaxation's first steps, and DFT finished it. No distortion of lower symmetry was looked for, except any that an order of spins or orbitals brings, so the crystal may be unstable against one.", "The values with spin–orbit coupling rest on a further run, with no atom moved and the spins started along c. All the others leave it out. In our tests on six compounds, our DFT code and VASP differed by 0.01 eV per atom on average in the coupling's effect on the formation energy.", "The hull is built from a list of measured and predicted phases of these elements, in the same method. Most of those were relaxed by a learned potential and then loosely by DFT, which in a few left the potential's cell as it was.", "In our tests the cohesive energies of 22 transition metals missed by 0.4 eV per atom on average, and a compound carries its elements' errors in proportion.", "The states at the Fermi level are averaged over about 0.1 eV.", "The formation energy is relative to fcc Ag, fcc Rh, fcc Ir and O₂ molecules.", "Our list of phases has no other structure of this formula, so none was compared.", "Without a U, r²SCAN can turn an insulating oxide or halide with moments into a metal.", "The magnetic orders were compared without spin–orbit coupling, which is strong on Rh and Ir, and can change which is lowest.", "r²SCAN can give a metal moments that are too large, or that the real one lacks, and can choose the wrong order."], "caution": "Some of these results are doubtful; see the notes after them.", "values": {"formation_energy_eV_per_atom": -0.609, "energy_above_hull_meV_per_atom": 83, "cohesive_energy_eV_per_atom": 4.22, "band_gap_eV": 0.0, "states_at_fermi_level_per_eV_per_atom": 0.58, "unenhanced_sommerfeld_coefficient_mJ_per_K2_per_mol_of_atoms": 1.37, "density_g_per_cm3": 7.81, "volume_Å3_per_atom": 11.79, "magnetic_order": "antiferromagnetic", "kind_of_order_is_decided_in_this_method": true, "net_moment_μB_per_formula_unit": 0.0, "formation_energy_with_spin_orbit_eV_per_atom": -0.622, "band_gap_with_spin_orbit_eV": 0.0, "states_at_fermi_level_with_spin_orbit_per_eV_per_atom": 0.6, "dimensions_of_bonding": 3, "is_polar": false, "nearest_neighbours_Å": {"Ir–O": 1.93, "Rh–O": 1.96, "Ag–O": 2.29}, "neighbours": {"Ag": "6 O at 2.29 Å [AgO₆ octahedron, angles 86 to 94°]", "Rh": "6 O at 1.96 Å [RhO₆ octahedron, angles 78 to 94°]", "Ir": "6 O at 1.93 Å [IrO₆ octahedron, angles 80 to 94°]", "O": "1 Ir at 1.93 Å, 1 Rh at 1.96 Å (Ir–O–Rh 101°) and 1 Ag at 2.29 Å"}, "shortest_distances_of_other_pairs_Å": {"Rh–Ir": 2.99, "Ag–Rh": 3.76, "Ag–Ir": 3.76}, "lowest_mixture_of_other_formulas": [{"formula": "Rh2IrO6", "space_group": "P4_2/mnm", "share_of_atoms": 0.5, "formation_energy_eV_per_atom": -0.979, "structure_is_by_analogy": true}, {"formula": "Ag2Ir2O7", "space_group": "Fd-3m", "share_of_atoms": 0.306, "formation_energy_eV_per_atom": -0.6, "structure_is_from": "Alexandria"}, {"formula": "AgO", "space_group": "P2_1/c", "share_of_atoms": 0.111, "formation_energy_eV_per_atom": -0.156, "structure_is_from": "the Materials Project"}, {"formula": "O2", "space_group": "C2/m", "share_of_atoms": 0.083, "formation_energy_eV_per_atom": -0.028, "structure_is_from": "the Materials Project"}], "energy_above_that_mixture_meV_per_atom": 83}, "structure": {"cell": {"a": 5.181, "c": 9.126}, "sites": [["Ag", "2b", 0, 0, 0], ["Rh", "2c", "1/3", "2/3", 0.25], ["Ir", "2d", "2/3", "1/3", 0.25], ["O", "12i", 0.005, 0.375, 0.635]], "relaxed_in": "r²SCAN", "before_relaxation": {"source": "a calculated one from the Alexandria database", "space_group": "P-31c", "cell": {"a": 5.269, "c": 9.345}, "sites": [["Ag", "2b", 0, 0, 0], ["Rh", "2c", "1/3", "2/3", 0.25], ["Ir", "2d", "2/3", "1/3", 0.25], ["O", "12i", 0.0064, 0.379, 0.6365]]}}, "notes_on_the_results": {"notes": ["Through its 6 O, Ag shares corners with 6 Rh and 6 Ir. Through its 6 O, Rh shares edges with 3 Ir, and corners with 6 Ag. Through its 6 O, Ir shares edges with 3 Rh, and corners with 6 Ag.", "In its magnetic order, a distortion strains the crystal by up to 1.2% and shifts atoms by up to 0.04 Å, which is averaged out in the structure that is given.", "The spins' common axis was held where it started, and another may be lower in energy.", "With spin–orbit coupling, Ir's spin density can point many ways within each atom, and r²SCAN has no unique form for that. The run with it takes the locally collinear form, which follows the spin's direction at each point. The gap and Ir's spin can depend strongly on that choice, and on the code. The projected form, which is our DFT code's default and takes only the spin along one axis, tends to give narrower gaps, and the multicollinear form wider ones. None is known to be the most accurate. We haven't tested this form's energies or densities of states against another code."]}, "run_times": {"relaxation_and_ground_state": ["The learned potential PET-MAD, first guess at the structure, which DFT may not use (18 atoms): 14 s on 4 vCPUs (Intel Xeon).", "Our DFT code, r²SCAN single point, 3 runs (18 atoms): from 20 s (196 k-points, light settings) to 32 s (144 k-points, spin-polarised, light settings) on 4 vCPUs (Intel Xeon), summing to 83 s.", "Our DFT code, r²SCAN single point, 17 runs (spin-polarised): from 6 s (18 atoms, 196 k-points, light settings) to 4.6 min (36 atoms, 300 k-points) on 16 vCPUs, summing to 10 min.", "Our DFT code, r²SCAN relaxation, 2 runs (spin-polarised): 15 s (18 atoms, 245 k-points, 6 steps) and 64 s (36 atoms, 90 k-points, 8 steps) on 16 vCPUs (AMD EPYC).", "Our DFT code, r²SCAN single point, 2 runs (18 atoms, 144 k-points, spin-polarised, light settings): 21 to 24 s each on 16 vCPUs (AMD EPYC).", "Our DFT code, r²SCAN single point with band energies (36 atoms, 300 k-points, bands at 174 k-points, spin-polarised): 2.9 min on 16 vCPUs (AMD EPYC).", "Our DFT code, r²SCAN single point (36 atoms, 54 k-points, with the density of states on a finer mesh, spin-polarised): 5.2 min on 16 vCPUs (Intel Xeon).", "Our DFT code, r²SCAN+SOC single point (36 atoms, 54 k-points, with the density of states on a finer mesh): 13 min on 16 vCPUs (Intel Xeon).", "Together these used 9.1 vCPU-hours."]}}